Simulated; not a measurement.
{"fragment": "CH2CHCHCH", "formula": "C4H5", "face": "Rh(111)", "about": "Part of a network of reactions for the thermal atomic layer deposition of Rh on itself. The slab was cut from the crystal at rev-vdW-DF2's lattice (a = 3.811 Å), and is 6.6 Å thick, with its lowest 50% of atoms held. In rev-vdW-DF2's tests of this slab with Cl, CO and an adatom, a finer k-mesh than the energies' moved an energy of adsorption by up to 0.01 eV (0.6%), a wider cell (where the site was the same) by 0.04 eV (2.1%), and more held layers by 0.06 eV (3.0%), where the percentages are of those energies' mean size. The clean slab has no moment in rev-vdW-DF2, but r²SCAN+rVV10 has a magnetic state that is 3 meV an atom lower, which isn't used.", "method": "Plane-wave PAW DFT. rev-vdW-DF2 made the structures and vibrations, from starts that learned potentials proposed, and r²SCAN+rVV10, optB88-vdW and RPBE are single points on those structures. optB88-vdW is close kin to rev-vdW-DF2, so their agreement shows little, and RPBE has no dispersion, so it binds large fragments too weakly. A star marks what is adsorbed. Each fragment is alone in its cell on a clean face, where a film that grows is crowded and rough. Energies are electronic, with no zero-point energy unless they say so. The slab is Rh64, with its lowest 32 atoms held, in a cell of 1.01 nm² by 22.5 Å, with a dipole correction. Its k-mesh is 2×2 shifted for structures and 3×3 shifted for energies, which are extrapolated from a Gaussian smearing of 0.2 eV. Each energy had a search for lower electronic states. rev-vdW-DF2's also tested for a magnet, and the other methods have spin only where it found one. Free molecules and solids were relaxed in rev-vdW-DF2 too, in cells and meshes of their own, and each method has one cutoff for them and the slab. Atoms count as bonded within 1.22 times the sum of their covalent radii plus 0.1 Å, and hollows of different stacking aren't told apart. Wavenumbers are with the slab held still, so by the reduced mass the stretch of a bond to one of its atoms is too low, by up to about half where that atom is much the lighter.", "search": "The learned potential PET-MAD relaxed 112 starts, which were made by docking it at random sites. It then tried 64 changes to the lowest. Another learned potential relaxed 144 more starts. DFT relaxed 5 of the proposed structures.", "known_errors": ["Against 9 binding energies of H, O and small molecules on Ru, Rh and Ir, derived from measurements, the mean absolute error was 0.33 eV (29% of the mean size) in rev-vdW-DF2, 0.49 (43%) in r²SCAN+rVV10, 0.33 (29%) in optB88-vdW and 0.29 (25%) in RPBE. In rev-vdW-DF2, all of them were too strong. RPBE's error is mostly that of NH₃ and two alkanes, which it binds too weakly or not at all. In rev-vdW-DF2, 7 differences between them of over 0.2 eV (0.61 on average) were 25% off, and 100% had the right sign. So rev-vdW-DF2 missed our pass mark (0.2 eV and 25%, with differences under 50% off and 85% right in sign). Trends between faces are barely tested. No measured case had a halogen, a precursor or a large ligand, or was on Mo or a compound.", "A random 75 early fragments were searched again, about three times as hard and from another seed. In rev-vdW-DF2 that found a state over 0.1 eV lower (3% of a mean formation energy) in 6 of them, by at most 0.8 eV. The larger ones among them had had about 50 to 65 starts on PET-MAD, where later ones have 112."], "formation_energy_eV": {"reaction": "4 CH4(g) → CH2CHCHCH* + 5.5 H2(g)", "rev-vdW-DF2": 2.86, "r²SCAN+rVV10": 3.12, "optB88-vdW": 2.92, "RPBE": 4.5, "range": "1.64 eV, 49% of their mean size (0.26 eV without RPBE)", "signs": "agree"}, "in_rev-vdW-DF2": {"bonded": "C to 2 Rh; C to 1 Rh (×3)", "bonds_to_the_slab_Å": {"C1–Rh(s)": [2.03, 2.07], "C3–Rh(s)": [2.17], "C5–Rh(s)": [2.23], "C7–Rh(s)": [2.1]}, "own_bonds_Å": {"C1–H2": 1.1, "C1–C3": 1.46, "C3–H4": 1.1, "C3–C5": 1.43, "C5–H6": 1.1, "C5–C7": 1.46, "C7–H8": 1.1, "C7–H9": 1.1}, "bader_charge_e": -0.26, "bader_charges_e": {"C1": -0.23, "H2": 0.06, "C3": -0.07, "H4": 0.05, "C5": -0.07, "H6": 0.04, "C7": -0.1, "H8": 0.04, "H9": 0.03}, "work_function_eV": {"clean": 5.43, "with_it": 4.76}, "d_band_centre_of_the_bonded_atoms_when_clean_eV": -1.77, "largest_move_of_a_slab_atom_Å": 0.16, "wavenumbers_cm-1": "119 140 218 335 377 405 480 542 579 642 688 803 880 884 963 1013 1049 1106 1187 1327 1371 1404 2939 2955 2989 3022 3039", "poses_and_their_eV_above_it_on_the_structures_mesh": [["C to 2 Rh; C to 1 Rh (×3)", 0.0], ["C to 3 Rh; C to 1 Rh (×3)", 0.03], ["C to 3 Rh; C to 1 Rh (×3)", 0.09], ["C to 3 Rh; C to 1 Rh (×2); C to 2 Rh", 0.27]], "structure_Å": "C1 0.00 0.00 1.64; H2 0.77 0.33 2.36; C3 -1.09 -0.86 2.11; H4 -0.80 -1.78 2.64; C5 -2.47 -0.48 2.20; H6 -3.14 -1.23 2.64; C7 -2.97 0.89 2.14; H8 -2.25 1.66 2.45; H9 -3.95 1.03 2.60; Rh(s) 0.81 -1.11 0.09; Rh(s) -0.52 1.22 0.10; Rh(s) -1.95 -1.17 0.15; Rh(s) -3.26 1.21 0.08"}, "run_times": ["a search for a fragment's poses with the learned potential PET-MAD (73 atoms): 430 s on 16 vCPUs (AMD EPYC).", "relaxations with a learned potential, and not DFT (73 atoms): 22 s on one shared H100.", "rev-vdW-DF2 relaxation of a slab, 6 runs (64 to 73 atoms): 27 to 243 s each on 16 vCPUs (AMD EPYC, Intel Xeon).", "rev-vdW-DF2 single point on a slab, with a search for lower electronic states, 4 runs (64 to 73 atoms): 21 to 501 s each on 16 vCPUs (AMD EPYC, Intel Xeon).", "r²SCAN+rVV10 single point on a slab, with a search for lower electronic states, 2 runs (64 to 73 atoms): 103 to 118 s each on 16 vCPUs (AMD EPYC).", "optB88-vdW single point on a slab, with a search for lower electronic states, 2 runs (64 to 73 atoms): 43 to 103 s each on 16 vCPUs (AMD EPYC, Intel Xeon).", "RPBE single point on a slab, with a search for lower electronic states, 2 runs (64 to 73 atoms): 26 to 47 s each on 16 vCPUs (AMD EPYC).", "rev-vdW-DF2 force constants of an adsorbate by finite differences in the DFT code, 2 runs (73 atoms): 248 to 612 s each on 16 vCPUs (AMD EPYC)."]}